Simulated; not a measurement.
{"formula": "Rb2MgU2Te6", "space_group": "C2/m", "property": "orbital make-up of the electronic states", "method": {"name": "r²SCAN+rVV10, with Löwdin's projections of the states", "program": "our DFT code", "known_error": "In our tests on 61 crystals, our DFT code and VASP agreed within 0.05 eV on a centre and 1 point on a share nine times in ten, but another choice of orbitals often changes a share by 10 to 60% of itself, and typically moves a centre by 0.1 eV, or by 0.3 for an early metal's d and 0.7 for a metal's p."}, "notes": ["Our DFT code projects the states on free atoms' orbitals, made orthogonal by Löwdin's method, and our own script averages over energy, so counts and shares are approximate.", "A shell's centre is the mean energy of the middle 80% of its filled states, over all its element's atoms, and its marks are the means around their 10% and 90% points. Its count includes its share of the bonds, so a formally empty shell has one too.", "Energies are from the valence-band top, and states are counted down to −12 eV, or −17 for Rb 4p, U 6d, Te 5s and Te 5p. A shell may have gaps between its marks, so its centre is a mean and needn't be a level. Weight in a distant band can pull a mark far out, and the centre too.", "In reality the 5f states of U are much changed by spin–orbit coupling and by correlation, which are left out, so their figures are only a rough guide.", "The shares of the highest filled and the lowest empty state are means over any states that are degenerate with them. Those within 0.3 eV can differ, since a flatter band nearby can outweigh that state.", "The rest of the states lies in shells that aren't named, such as most elements' outer s, or in no orbital, as between the atoms. Most metals' empty p shells aren't projected on, so their neighbours' counts and shares take in part of that weight.", "The d shell of U is wide enough to take in part of the neighbours' states, so its weight in the filled states can be too high.", "These states are calculated without spin–orbit coupling, which would split Rb 4p and Te 5p, and could mix or swap the make-up of the band edges.", "The remaining notes are on the crystal's structure and ground state.", "A partly filled 5f shell has several states in r²SCAN, and a calculation can end in one that is up to 0.1 eV per atom above the lowest, with another gap and another ranking of the magnetic orders.", "The ground state's moments on uranium are the spins alone, without the orbital moments that spin–orbit coupling brings. The real moments on uranium, and their order, may be quite different, or they may vanish.", "The ground state's band edges weren't searched for again with spin–orbit coupling, so its gap with that may be too wide. The ground state's two gaps alone don't show whether spin–orbit coupling has inverted the bands.", "r²SCAN+rVV10 can choose the wrong magnetic order, or give one to a crystal that really has none."], "caution": "The crystal's structure or ground state is in some doubt; see the notes after the results.", "values": {"filled_shells": {"Rb 4p": {"electrons_per_atom": 6.0, "centre_eV": -11.65, "lower_mark_eV": -11.8, "upper_mark_eV": -11.2}, "U 6d": {"electrons_per_atom": 2.4, "centre_eV": null, "lower_mark_eV": null, "upper_mark_eV": -1.5}, "U 5f": {"electrons_per_atom": 2.9, "centre_eV": -0.77, "lower_mark_eV": -1.8, "upper_mark_eV": -0.2}, "Te 5s": {"electrons_per_atom": 1.7, "centre_eV": -10.48, "lower_mark_eV": -11.1, "upper_mark_eV": -9.5}, "Te 5p": {"electrons_per_atom": 4.6, "centre_eV": -2.08, "lower_mark_eV": -3.4, "upper_mark_eV": -1.1}}, "shares_within_0.3_eV_of_the_valence_band_top_percent": {"U 5f": 85, "Te 5p": 7, "U 6d": 6, "Te 5s": 1, "the rest": 1}, "shares_within_0.3_eV_of_the_conduction_band_bottom_percent": {"U 5f": 71, "Te 5p": 20, "U 6d": 4, "Te 5s": 1, "the rest": 3}, "shares_of_the_highest_filled_state_percent": {"U 5f": 75, "Te 5p": 16, "U 6d": 6, "Te 5s": 1, "the rest": 1}, "shares_of_the_lowest_empty_state_percent": {"U 5f": 79, "Te 5p": 12, "U 6d": 4, "Te 5s": 2, "the rest": 2}}, "structure": {"cell": {"a": 7.584, "b": 13.122, "c": 8.996, "beta": 106.39}, "sites": [["Rb", "4g", 0, 0.1678, 0], ["Mg", "2c", 0, 0, 0.5], ["U", "4h", 0, 0.3325, 0.5], ["Te", "4i", 0.2686, 0, 0.2998], ["Te", "8j", 0.2331, 0.1633, 0.6981]], "relaxed_in": "r²SCAN+rVV10", "starting_structure": "a calculated one from the Alexandria database"}, "ground_state": {"method": "r²SCAN+rVV10", "program": "our DFT code", "energy_above_hull_meV_per_atom": 42, "magnetic_order": "antiferromagnetic", "kind_of_order_is_decided_in_this_method": false}, "notes_on_the_results": {"notes": ["Part of U 6d lies far down, among the s bands, which pull its lower mark down to −10.5 eV, and can pull its centre too, which comes out at −3.41 eV, so neither is given as a value.", "The highest energy at which Rb 4p holds most of the states is −11.52 eV, and the next band begins 0.15 eV above that.", "The remaining notes are on the crystal's structure and ground state.", "The magnetic order is undecided, since the lowest states are too close to rank with confidence.", "In r²SCAN+rVV10, a gap as narrow as this crystal's is often half the real one, or less."]}, "run_times": {"this_property": ["Our DFT code, r²SCAN+rVV10 single point with density of states (22 atoms, 75 k-points, 324-point k-mesh for the density of states, spin-polarised): 3.2 min on 16 vCPUs (AMD EPYC)."]}}